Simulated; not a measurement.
{"formula": "Sr3Pd4In4", "space_group": "I-43m", "property": "Bader charges", "method": {"name": "r²SCAN, with Bader's analysis of the density", "program": "our DFT code", "known_error": "In our tests on over 100 crystals, our DFT code's and VASP's mean charges of an element differed by 0.01 e in the median, and by about 0.3 e at most, in perchlorates, where our DFT code's match a calculation with all the electrons."}, "notes": ["A Bader charge is not an oxidation state: in a salt it's usually smaller, and in an alloy it also counts how the atoms share the space.", "Our own script averages the atoms' charges, and gives any maximum of the density on a bond between two like atoms of a non-metal or metalloid to those atoms.", "Electrons between the atoms, as in an electride, count as an atom's unless the density has a maximum there."], "values": {"mean_charges_e": {"Sr": 1.37, "Pd": -0.9, "In": -0.13}, "mean_basin_volumes_Å3": {"Sr": 21.7, "Pd": 24.6, "In": 29.2}}, "structure": {"cell": {"a": 8.245}, "sites": [["Sr", "6b", 0, 0.5, 0.5], ["Pd", "8c", 0.1249, 0.1249, 0.1249], ["In", "8c", 0.3066, 0.3066, 0.3066]], "relaxed_in": "r²SCAN", "starting_structure": "a calculated one from the Alexandria database"}, "ground_state": {"method": "r²SCAN", "program": "our DFT code", "energy_above_hull_meV_per_atom": 55, "magnetic_order": "none"}, "notes_on_the_results": {"notes": ["The remaining notes are on the crystal's structure and ground state.", "Another structure of this formula, one from Alexandria in space group Immm, lies 42 meV per atom below the crystal."]}, "run_times": {"this_property": ["Our DFT code, r²SCAN single point with Bader charges (11 atoms, 7×7×7 k-mesh): 50 s on 4 vCPUs (Intel Xeon)."]}}